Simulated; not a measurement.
{"formula": "Hf2InAl", "space_group": "P4/mmm", "property": "electric field gradients and quadrupole couplings", "method": {"name": "r²SCAN", "program": "dft", "known_error": "In our tests on 74 crystals, 83 quadrupole couplings of various elements lay typically 10% from the measured ones, and within 25% four times in five, though small ones can be far off."}, "notes": ["The gradients are for atoms at rest. Vzz is the tensor's principal value of largest size. A coupling is the size of eQVzz/h, for the isotope's tabulated quadrupole moment Q (Stone, IAEA, INDC(NDS)-0833, 2021).", "Spin–orbit coupling is left out, which can move the gradients at and beside Hf and In. In our tests it moved some heavy elements' by next to nothing, and Bi's in Bi₂Se₃ by over half."], "caution": "Some of these results are doubtful; see the notes after them.", "structure": {"cell": {"a": 3.034, "c": 8.667}, "sites": [["Hf", "2g", 0, 0, 0.2702], ["In", "1c", 0.5, 0.5, 0], ["Al", "1d", 0.5, 0.5, 0.5]], "relaxed_in": "r²SCAN", "starting_structure": "a calculated one from the Alexandria database"}, "values": {"sites": {"Hf": {"Vzz_1e21_V_per_m2": 11.6, "asymmetry": 0.0, "isotope": "177Hf", "quadrupole_coupling_size_MHz": 943, "highest_NQR_line_MHz": 202}, "In": {"Vzz_1e21_V_per_m2": -13.9, "asymmetry": 0.0, "isotope": "115In", "quadrupole_coupling_size_MHz": 259, "highest_NQR_line_MHz": 43.2}, "Al": {"Vzz_1e21_V_per_m2": -2.79, "asymmetry": 0.0, "Vzz_axis": "along c", "isotope": "27Al", "quadrupole_coupling_size_MHz": 9.88, "highest_NQR_line_MHz": 2.97}}}, "ground_state": {"method": "r²SCAN", "program": "dft", "energy_above_hull_meV_per_atom": 26, "magnetic_order": "none"}, "notes_on_the_results": {"notes": ["By Löwdin's projections, Al's p orbital along the axis of Vzz holds 0.92 electrons, and the two across it 0.72 each on average. These counts move charge from anions to cations, so they compare only between sites with like neighbours, and to about 0.03 electron. In our tests such counts followed large changes of a gradient, but not always those of about 10%.", "At Hf and In, a coarser mesh of k-points may change the gradient by up to a quarter, or by 0.04 × 10²¹ V/m² where it is small."]}, "run_times": {"this_property": ["r²SCAN single point with electric field gradients (4 atoms, 12,168 k-points): 18 s on 16 vCPUs (AMD EPYC).", "r²SCAN single point with electric field gradients (4 atoms, 5,054 k-points): 25 s on 4 vCPUs (AMD EPYC).", "r²SCAN single point (4 atoms, 2,560 k-points): 23 s on 4 vCPUs (AMD EPYC).", "Together these used 8.0 vCPU-minutes."]}}